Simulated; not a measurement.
{"formula": "CaLaMo2O8", "space_group": "I-4", "property": "piezoelectric response", "method": {"name": "r²SCAN+U (U = 2.7 eV on Mo), from the Berry phases and stresses of strained cells, the Born charges and the vibrations at Γ, at 0 K, with those charges from Berry phases, and with the electronic permittivity in HSE06, in its magnetic order and averaged over that order's domains", "program": "dft", "known_error": "In our tests of r²SCAN on three crystals like wurtzite, d₃₃ was 2 to 20% from the measured one, and a soft crystal's coefficients, or those whose electrons' and atoms' parts largely cancel, can be much further off; none of those tests was on a magnet."}, "notes": ["Perturbation theory here doesn't take r²SCAN with spin, so the electronic permittivity, on which k² and g rest in part, is HSE06's. In our tests HSE06's electronic permittivity was 5% below the measured one in MnO, and 7 to 25% below PBEsol+U's in four oxides.", "The coefficients are the independent ones of one structural domain, in Voigt's notation, with x along a and y in the plane of a and b. e is for a held strain, and d for a free crystal. Both change sign in the inverted crystal.", "The remaining notes are on the crystal's structure and ground state.", "The gap in r²SCAN+U may be too narrow, but a U on Mo or W can also open a gap in a crystal that is really a metal.", "r²SCAN+U can choose the wrong magnetic order, or give one to a crystal that really has none.", "A U can give moments to a compound with one d electron that really has none, as it does the metal SrVO₃, and VO₂, whose ions really pair."], "caution": "Some of these results are doubtful; see the notes after them.", "structure": {"cell": {"a": 5.324, "c": 11.545}, "sites": [["Ca", "2a", 0, 0, 0], ["La", "2c", 0, 0.5, 0.25], ["Mo", "2b", 0, 0, 0.5], ["Mo", "2d", 0, 0.5, 0.75], ["O", "8g", 0.159, 0.2338, 0.4182], ["O", "8g", 0.1558, 0.7547, 0.8316]], "relaxed_in": "r²SCAN+U (U = 2.7 eV on Mo)", "starting_structure": "a calculated one from the Alexandria database"}, "values": {"largest_longitudinal_e_C_per_m2": 0.25, "largest_longitudinal_d_pC_per_N": null, "largest_shear_d_pC_per_N": null, "size_of_hydrostatic_d_pC_per_N": 0.0, "largest_longitudinal_g_mV_m_per_N": null, "largest_thickness_coupling_k2_percent": 0.4, "largest_shear_thickness_coupling_k2_percent": 5.1, "largest_clamped_film_e31f_C_per_m2": 0.98, "largest_harvesting_figure_GPa": 7.2, "e_C_per_m2": {"e14": -0.16, "e15": -0.1, "e31": -0.32, "e36": 0.7}, "d_pC_per_N": null, "elastic_constants_GPa": {"C11": 172, "C12": 97.4, "C13": 56.5, "C33": 136, "C44": 32.9, "C66": 30.7, "C16": 28.5}}, "ground_state": {"method": "r²SCAN+U", "program": "dft", "energy_above_hull_meV_per_atom": 30, "magnetic_order": "antiferromagnetic"}, "notes_on_the_results": {"notes": ["Strain coefficients, for a free crystal, as calculated but too unsure to count: d₁₄ = −5.0, d₁₅ = −3.2, d₃₁ = −45.3 and d₃₆ = 107 pC/N.", "The longitudinal e is largest in size along (x, y, z) = (0.25, 0.78, 0.58), at +0.25 C/m². Of that, −0.08 comes from the electrons with the atoms held, and +0.33 from the atoms' shifts, to which the vibration at 665 cm⁻¹ (78% O and 21% Mo, by kinetic energy) gives +0.25.", "A plate's most nearly longitudinal thickness vibration has a coupling k² of up to 0.4%, with the plate's normal along (x, y, z) = (0.30, 0.75, 0.58). Along it, the static permittivity with the cell held is 15.1, and the stiffness against stretching is 132 GPa. A shear thickness vibration's k² is up to 5.1%, with the normal along (x, y, z) = (−0.32, 0.78, 0.54). Its motion is along (x, y, z) = (0.93, 0.36, 0.01), with an e of 0.31 C/m² in size and a stiffness at zero field of 13.3 GPa. The static permittivity along that normal is 15.1.", "In a film that its substrate holds in the plane, the transverse coefficient e₃₁,f, which is the charge on its faces for a stretch in the plane, is up to 0.98 C/m² in size, with the film's normal along (x, y, z) = (0.25, 0.52, 0.82). With that normal, e₃₁,f is −0.98 C/m² for a stretch along (x, y, z) = (0.85, −0.53, 0.08), against +0.36 for one across that. Of the −0.98, +0.04 comes from the electrons with the atoms held, and −1.02 from the atoms' shifts, to which the vibration at 626 cm⁻¹ (88% O and 11% Mo, by kinetic energy) gives −0.57. The harvesting figure e₃₁,f²/ε is up to 7.2 GPa, with the normal along (x, y, z) = (0.24, 0.52, 0.82), where the film's relative permittivity is 15.2.", "The strain coefficients d are too unsure to count one by one, since together they would change by more than a quarter with C₁₁, C₂₂, … C₆₆ each 1 GPa stiffer and the vibrations stiffer by their likely error. Most of that change comes from the vibrations, the lowest of which is at 81 cm⁻¹. So stiffened, the largest longitudinal d would be 18.1 pC/N, a plate's largest voltage coefficient g would be 118 mV m/N and the largest shear coefficient would be 96.8 pC/N. The crystal isn't polar, so an equal pressure on all sides gives no polarisation.", "Those oversensitive figures came out as follows: the largest longitudinal d 26.4 pC/N, a plate's largest g 160.4 mV m/N and the largest shear coefficient 140.3 pC/N.", "For comparison, the crystal was relaxed again and calculated wholly in PBEsol, with a U of 4.38 eV on Mo. Its volume there is 4.4% smaller, and its space group is C2. Its gap on the k-mesh is then 0.92 eV. That gives a largest longitudinal e of 0.84 C/m² and d of 7.0 pC/N. That relaxation, and any run in PBEsol with phonons or Berry phases, count in this record's times, but not in its values."]}, "run_times": {"this_property": ["r²SCAN+U finite-difference Γ-point phonons with their ground state (24 atoms, 80 k-points, spin-polarised): 26 min on 16 vCPUs (AMD EPYC).", "r²SCAN+U single point with Berry-phase polarisation, 86 runs (24 atoms, spin-polarised): from 47 s to 5.5 min (both of those: 168 k-points) on 16 vCPUs, summing to 2.6 h.", "HSE06 single point (24 atoms, 30 k-points, spin-polarised): 10 min on 16 vCPUs (AMD EPYC).", "HSE06 DFPT permittivity and Born charges with their ground state (24 atoms, 30 k-points, further k-points of its own for the field's response, spin-polarised): 17 min on 32 vCPUs (Intel Xeon).", "PBEsol+U single point, 4 runs (24 atoms, spin-polarised): from 26 s (18 k-points, light settings) to 39 s (30 k-points) on 4 vCPUs (Intel Xeon), summing to 2.1 min.", "PBEsol+U single point, 2 runs (24 atoms, spin-polarised): 30 s (144 k-points) and 53 s (140 k-points) on 16 vCPUs.", "PBEsol+U search for the lowest filling of the orbitals, 2 runs (24 atoms, 12 k-points, spin-polarised, light settings): 52 s to 2.6 min each on 4 vCPUs (Intel Xeon).", "PBEsol+U relaxation, 2 runs (24 atoms, spin-polarised): 17 s (72 k-points, 2 steps) and 70 s (30 k-points, 21 steps) on 16 vCPUs.", "PBEsol+U single point with band energies, 3 runs (24 atoms, 140 k-points, spin-polarised): from 32 s to 74 s (both of those: bands at 30 k-points) on 16 vCPUs, summing to 2.6 min.", "PBEsol+U DFPT Γ-point phonons, permittivity and Born charges with their ground state (24 atoms, 90 k-points, further k-points of its own for the field's response, spin-polarised): 4.0 min on 16 vCPUs (AMD EPYC).", "PBEsol+U single point with Berry-phase polarisation, 13 runs (24 atoms, 315 k-points, spin-polarised): 47 s to 3.0 min each on 16 vCPUs, summing to 20 min.", "Together these used 69 vCPU-hours."]}}